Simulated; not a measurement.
{"formula": "InSb3S6", "space_group": "P2_1/m", "property": "Mössbauer parameters", "of": {"nucleus": "121Sb"}, "method": {"name": "r²SCAN+rVV10", "program": "dft", "known_error": "In our tests its isomer shifts missed 16 measured ones by 0.5 mm/s on average, and its quadrupole couplings missed 83 measured ones of various elements, three of them Sb's, by 10% in the median."}, "notes": ["The parameters are for atoms at rest. Velocities are for the γ ray of 37.13 keV. The coupling is eQVzz, for the ground level's tabulated quadrupole moment Q of −543 mb (Stone, IAEA, INDC(NDS)-0833, 2021). A site's number counts its element's sites in the structure's order.", "The isomer shift is against InSb, from the density at the nucleus by a straight line that is fitted to the measured shifts of 16 sites. In our tests that line put InSb itself at +0.47 mm/s, and not at zero. How well it ranks similar crystals hasn't been tested.", "Spin–orbit coupling is left out, which can move the gradients at and beside In and Sb. In our tests it moved some heavy elements' by next to nothing, and Bi's in Bi₂Se₃ by over half.", "The remaining notes are on the crystal's structure and ground state.", "The gap in r²SCAN+rVV10 is typically 20 to 30% too narrow, by our tests."], "structure": {"cell": {"a": 12.281, "b": 3.746, "c": 12.401, "beta": 104.09}, "sites": [["In", "2e", 0.055, 0.25, 0.2737], ["Sb", "2e", 0.2428, 0.25, 0.5917], ["Sb", "2e", 0.5589, 0.25, 0.1437], ["Sb", "2e", 0.8386, 0.25, 0.9449], ["S", "2e", 0.0228, 0.25, 0.8869], ["S", "2e", 0.2344, 0.25, 0.1989], ["S", "2e", 0.2786, 0.25, 0.8033], ["S", "2e", 0.5981, 0.25, 0.9575], ["S", "2e", 0.6254, 0.25, 0.4225], ["S", "2e", 0.9477, 0.25, 0.5994]], "relaxed_in": "r²SCAN+rVV10", "starting_structure": "a calculated one from the Alexandria database"}, "values": {"sites": {"Sb1": {"isomer_shift_mm_per_s": -5.42, "quadrupole_coupling_mm_per_s": 8.22, "Vzz_1e21_V_per_m2": -18.8, "asymmetry": 0.28, "Vzz_axis": "at 57° to its shortest bond (to S)"}, "Sb2": {"isomer_shift_mm_per_s": -6.57, "quadrupole_coupling_mm_per_s": 7.8, "Vzz_1e21_V_per_m2": -17.8, "asymmetry": 0.19, "Vzz_axis": "towards a neighbouring S"}, "Sb3": {"isomer_shift_mm_per_s": -6.63, "quadrupole_coupling_mm_per_s": 7.4, "Vzz_1e21_V_per_m2": -16.9, "asymmetry": 0.11, "Vzz_axis": "at 39° to its shortest bond (to S)"}}, "mean_isomer_shift_mm_per_s": -6.21}, "ground_state": {"method": "r²SCAN+rVV10", "program": "dft", "energy_above_hull_meV_per_atom": 104, "magnetic_order": "none"}, "notes_on_the_results": {"notes": ["By Löwdin's projections, Sb1's valence shell holds 1.85 s and 2.37 p electrons, of which the p orbital along the axis of Vzz holds 0.93 electrons, and the two across it 0.72 each on average; Sb2's valence shell holds 1.88 s and 2.34 p electrons, of which the p orbital along the axis of Vzz holds 0.85 electrons, and the two across it 0.75 each on average; Sb3's valence shell holds 1.87 s and 2.33 p electrons, of which the p orbital along the axis of Vzz holds 0.86 electrons, and the two across it 0.73 each on average. These counts move charge from anions to cations, so they compare only between sites with like neighbours, and to about 0.03 electron. In our tests such counts followed large changes of a gradient, but not always those of about 10%. In a few test crystals an s electron was worth about −19 mm/s of shift, and a p electron +1."]}, "run_times": {"this_property": ["r²SCAN+rVV10 single point with electric field gradients (20 atoms, 72 k-points): 17 s on 16 vCPUs (AMD EPYC).", "r²SCAN+rVV10 single point (20 atoms, 72 k-points): 20 s on 16 vCPUs (AMD EPYC).", "Together these used 9.9 vCPU-minutes."]}}